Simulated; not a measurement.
{"series": "Capture at the (+2/+1) level of Li_Zn in crystalline InGaZnO₄, with Ga and Zn ordered in rows, alone and with a neighbouring defect", "what_changes": "the neighbour", "about": "These values are gathered from the members' own records, and the series may have further members that aren't given here. A pair of members is compared in the methods that have both. The methods disagree on it if two put it in opposite orders, each by more than any stated margin, and it's otherwise too close to tell if one is within that margin. Signs are counted likewise. A percentage is null where the mean size is within the margin. Agreement between methods doesn't show that they're right.", "quantities": [{"quantity": "the level above the valence band, in eV", "methods_and_checks": ["DFT, in supercells of 120 to 224 sites, with the screened hybrid HSE06, r²SCAN with 1/ε∞ of exact exchange (DD-r²SCAN), the middle-range hybrid HISS and plain r²SCAN. Each has its own band edges and its own curves, along the line between the two charges' minima. A small v is a vacancy. HSE06's levels passed their lab check, missing 55 measured ones, mostly in Si, Ge and GaN, by 0.13 eV on average (10% of the gap), while HISS's and r²SCAN's failed it. HSE06's differences within a host missed by 0.14 eV, nearly their own mean size, its only three in oxides were about 0.4 eV too shallow, and no gate oxide or silicon nitride was checked."], "members": [{"member": "Li_Zn–v_Ga", "note": "Its own record has further notes. It's outside the gap in r²SCAN.", "HSE06": 0.64, "DD-r²SCAN": 1.29, "HISS": 1.18}, {"member": "F_O–Li_Zn", "note": "It lies on site 4 of O's 4 kinds (3 In and 1 Zn at a mean 2.12 Å in the crystal). Its own record has further notes. Its +1 is a form that was reached from a neighbouring charge, 0.16 eV (5% of the gap) under the search's, and other members may have such a form uncounted. It's outside the gap in HSE06.", "HSE06": -0.08, "DD-r²SCAN": 0.55, "HISS": 0.43}, {"member": "Li_Zn–F_i", "note": "Its own record has further notes. The search for starts, in HSE06 or r²SCAN, met a state well under its own lowest Li_Zn–F_i(+2), at this charge or another, in which the host had rearranged further or another defect had formed. That state wasn't taken as a start.", "HSE06": 0.1, "DD-r²SCAN": 0.66, "HISS": 0.53}, {"member": "Li_Zn–Sn_In", "note": "It lies on site 1 of In's 2 kinds (6 O at a mean 2.19 Å in the crystal). Its own record has further notes. Its +1 is a form that was reached from a neighbouring charge, 0.17 eV (6% of the gap) under the search's, and other members may have such a form uncounted. It's outside the gap in HSE06.", "HSE06": -0.04, "DD-r²SCAN": 0.58, "HISS": 0.46}, {"member": "Hf_In–Li_Zn", "note": "It lies on site 1 of In's 2 kinds (6 O at a mean 2.19 Å in the crystal). Its own record has further notes. It's outside the gap in HSE06.", "HSE06": -0.03, "DD-r²SCAN": 0.59, "HISS": 0.47}], "agreement": {"margin": 0.03, "all methods": {"on_each_member's_sign": {"agree": 2, "disagree": 2, "too_close_to_tell": 1}, "on_each_pair's_order": {"agree": 8, "disagree": 0, "too_close_to_tell": 2}}, "DD-r²SCAN against HSE06": {"on_each_member's_sign": {"agree": 2, "disagree": 2, "too_close_to_tell": 1}, "on_each_pair's_order": {"agree": 8, "disagree": 0, "too_close_to_tell": 2}, "mean_difference": 0.616, "mean_absolute_difference_as_percent_of_the_mean_size": 346.1, "mean_absolute_difference_in_changes_between_members_as_percent_of_their_mean_size": 12.0}, "HISS against HSE06": {"on_each_member's_sign": {"agree": 2, "disagree": 2, "too_close_to_tell": 1}, "on_each_pair's_order": {"agree": 8, "disagree": 0, "too_close_to_tell": 2}, "mean_difference": 0.496, "mean_absolute_difference_as_percent_of_the_mean_size": 278.7, "mean_absolute_difference_in_changes_between_members_as_percent_of_their_mean_size": 14.6}}}, {"quantity": "the mean of the two charges' relaxation energies, in eV", "methods_and_checks": ["DFT, in supercells of 120 to 224 sites, with the screened hybrid HSE06, r²SCAN with 1/ε∞ of exact exchange (DD-r²SCAN), the middle-range hybrid HISS and plain r²SCAN. Each has its own band edges and its own curves, along the line between the two charges' minima. A small v is a vacancy. These missed their lab check: 20 in HSE06, mostly in GaN, were too large by 0.17 eV on average (53% of their mean), as an offset and not a factor, though changes within a host were good to 28%."], "members": [{"member": "Li_Zn–v_Ga", "note": "Its own record has further notes. In DD-r²SCAN and HISS Li_Zn–v_Ga(+1) changes its electronic state on the way to the conduction band, probably as its remaining hole hops to the carrier's atom.", "HSE06": 1.0, "DD-r²SCAN": 1.2, "HISS": 1.31}, {"member": "F_O–Li_Zn", "note": "It lies on site 4 of O's 4 kinds (3 In and 1 Zn at a mean 2.12 Å in the crystal). Its own record has further notes. Its +1 is a form that was reached from a neighbouring charge, 0.16 eV (5% of the gap) under the search's, and other members may have such a form uncounted. HSE06's, DD-r²SCAN's and HISS's rest on an extended curve.", "HSE06": 1.04, "DD-r²SCAN": 1.2, "HISS": 1.31}, {"member": "Li_Zn–F_i", "note": "Its own record has further notes. HSE06's, DD-r²SCAN's and HISS's rest on an extended curve.", "HSE06": 1.03, "DD-r²SCAN": 1.27, "HISS": 1.42}, {"member": "Li_Zn–Sn_In", "note": "It lies on site 1 of In's 2 kinds (6 O at a mean 2.19 Å in the crystal). Its own record has further notes. Its +1 is a form that was reached from a neighbouring charge, 0.17 eV (6% of the gap) under the search's, and other members may have such a form uncounted. HSE06's, DD-r²SCAN's and HISS's rest on an extended curve.", "HSE06": 1.04, "DD-r²SCAN": 1.19, "HISS": 1.3}, {"member": "Hf_In–Li_Zn", "note": "It lies on site 1 of In's 2 kinds (6 O at a mean 2.19 Å in the crystal). Its own record has further notes. HSE06's, DD-r²SCAN's and HISS's rest on an extended curve.", "HSE06": 0.96, "DD-r²SCAN": 1.21, "HISS": 1.32}], "agreement": {"margin": 0.03, "all methods": {"on_each_member's_sign": {"agree": 5, "disagree": 0}, "on_each_pair's_order": {"agree": 1, "disagree": 0, "too_close_to_tell": 9}}, "DD-r²SCAN against HSE06": {"on_each_member's_sign": {"agree": 5, "disagree": 0}, "on_each_pair's_order": {"agree": 1, "disagree": 0, "too_close_to_tell": 9}, "mean_difference": 0.2, "mean_absolute_difference_as_percent_of_the_mean_size": 19.7, "mean_absolute_difference_in_changes_between_members_as_percent_of_their_mean_size": 140.0}, "HISS against HSE06": {"on_each_member's_sign": {"agree": 5, "disagree": 0}, "on_each_pair's_order": {"agree": 1, "disagree": 0, "too_close_to_tell": 9}, "mean_difference": 0.318, "mean_absolute_difference_as_percent_of_the_mean_size": 31.4, "mean_absolute_difference_in_changes_between_members_as_percent_of_their_mean_size": 175.0}}}, {"quantity": "the classical barrier to capturing an electron, in eV, where the level is in the gap and the curves give one under 2.5", "methods_and_checks": ["DFT, in supercells of 120 to 224 sites, with the screened hybrid HSE06, r²SCAN with 1/ε∞ of exact exchange (DD-r²SCAN), the middle-range hybrid HISS and plain r²SCAN. Each has its own band edges and its own curves, along the line between the two charges' minima. A small v is a vacancy. These missed their lab check: half of 16 in HSE06 were 0.12 to 2.3 eV where the measured activation energy is under 0.09, so a high one doesn't show that the real capture is slow."], "members": [{"member": "Li_Zn–v_Ga", "note": "Its own record has further notes. HSE06's, DD-r²SCAN's and HISS's rest on an extended curve. In DD-r²SCAN and HISS Li_Zn–v_Ga(+1) changes its electronic state on the way to the conduction band, probably as its remaining hole hops to the carrier's atom."}, {"member": "F_O–Li_Zn", "note": "It lies on site 4 of O's 4 kinds (3 In and 1 Zn at a mean 2.12 Å in the crystal). Its own record has further notes. Its +1 is a form that was reached from a neighbouring charge, 0.16 eV (5% of the gap) under the search's, and other members may have such a form uncounted. DD-r²SCAN's and HISS's rest on an extended curve."}, {"member": "Li_Zn–F_i", "note": "Its own record has further notes. HSE06's, DD-r²SCAN's and HISS's rest on an extended curve."}, {"member": "Li_Zn–Sn_In", "note": "It lies on site 1 of In's 2 kinds (6 O at a mean 2.19 Å in the crystal). Its own record has further notes. Its +1 is a form that was reached from a neighbouring charge, 0.17 eV (6% of the gap) under the search's, and other members may have such a form uncounted. DD-r²SCAN's and HISS's rest on an extended curve."}, {"member": "Hf_In–Li_Zn", "note": "It lies on site 1 of In's 2 kinds (6 O at a mean 2.19 Å in the crystal). Its own record has further notes. DD-r²SCAN's and HISS's rest on an extended curve."}]}, {"quantity": "the classical barrier to capturing a hole, in eV, where the level is in the gap and the curves give one under 2.5", "methods_and_checks": ["DFT, in supercells of 120 to 224 sites, with the screened hybrid HSE06, r²SCAN with 1/ε∞ of exact exchange (DD-r²SCAN), the middle-range hybrid HISS and plain r²SCAN. Each has its own band edges and its own curves, along the line between the two charges' minima. A small v is a vacancy. These missed their lab check: half of 16 in HSE06 were 0.12 to 2.3 eV where the measured activation energy is under 0.09, so a high one doesn't show that the real capture is slow."], "members": [{"member": "Li_Zn–v_Ga", "note": "Its own record has further notes. DD-r²SCAN's rests on an extended curve.", "HSE06": 0.02, "DD-r²SCAN": 0.02, "HISS": 0.0}, {"member": "F_O–Li_Zn", "note": "It lies on site 4 of O's 4 kinds (3 In and 1 Zn at a mean 2.12 Å in the crystal). Its own record has further notes. Its +1 is a form that was reached from a neighbouring charge, 0.16 eV (5% of the gap) under the search's, and other members may have such a form uncounted. DD-r²SCAN's rests on an extended curve.", "DD-r²SCAN": 0.08}, {"member": "Li_Zn–F_i", "note": "Its own record has further notes. DD-r²SCAN's rests on an extended curve.", "DD-r²SCAN": 0.05}, {"member": "Li_Zn–Sn_In", "note": "It lies on site 1 of In's 2 kinds (6 O at a mean 2.19 Å in the crystal). Its own record has further notes. Its +1 is a form that was reached from a neighbouring charge, 0.17 eV (6% of the gap) under the search's, and other members may have such a form uncounted. DD-r²SCAN's rests on an extended curve.", "DD-r²SCAN": 0.07}, {"member": "Hf_In–Li_Zn", "note": "It lies on site 1 of In's 2 kinds (6 O at a mean 2.19 Å in the crystal). Its own record has further notes. DD-r²SCAN's rests on an extended curve.", "DD-r²SCAN": 0.07}]}]}